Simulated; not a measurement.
{"formula": "OsGe2", "space_group": "C2/m", "property": "orbital make-up of the electronic states", "method": {"name": "r²SCAN, with Löwdin's projections of the states", "program": "our DFT code", "known_error": "In our tests on 61 crystals, our DFT code and VASP agreed within 0.05 eV on a centre and 1 point on a share nine times in ten, but another choice of orbitals often changes a share by 10 to 60% of itself, and typically moves a centre by 0.1 eV, or by 0.3 for an early metal's d and 0.7 for a metal's p."}, "notes": ["Our DFT code projects the states on free atoms' orbitals, made orthogonal by Löwdin's method, and our own script averages over energy, so counts and shares are approximate.", "A shell's centre is the mean energy of the middle 80% of its filled states, over all its element's atoms, and its marks are the means around their 10% and 90% points. Its count includes its share of the bonds, so a formally empty shell has one too.", "Energies are from the Fermi level, and states are counted down to −12 eV, or −17 for Ge 4s and Ge 4p. A shell may have gaps between its marks, so its centre is a mean and needn't be a level. Weight in a distant band can pull a mark far out, and the centre too.", "Densities of states are of both spins, and are converged to about 5%, except beside narrow peaks and in dips. Those at the Fermi level are averaged over about 0.1 eV, so beside a steep edge they take in its tail.", "The rest of the states lies in shells that aren't named, such as most elements' outer s, or in no orbital, as between the atoms. Most metals' empty p shells aren't projected on, so their neighbours' counts and shares take in part of that weight.", "These states are calculated without spin–orbit coupling, which would split Os 5d."], "caution": "The crystal's structure or ground state is in some doubt; see the notes after the results.", "structure": {"cell": {"a": 8.995, "b": 3.112, "c": 7.711, "beta": 119.2}, "sites": [["Os", "4i", 0.1545, 0, 0.2012], ["Ge", "4i", 0.144, 0, 0.5321], ["Ge", "4i", 0.3987, 0, 0.1085]], "relaxed_in": "r²SCAN", "starting_structure": "a calculated one from the Materials Project"}, "values": {"filled_shells": {"Os 5d": {"electrons_per_atom": 7.1, "centre_eV": -3.55, "lower_mark_eV": -6.9, "upper_mark_eV": -1.6}, "Ge 4s": {"electrons_per_atom": 1.4, "centre_eV": -9.32, "lower_mark_eV": -12.6, "upper_mark_eV": -3.5}, "Ge 4p": {"electrons_per_atom": 2.6, "centre_eV": -4.78, "lower_mark_eV": -10.2, "upper_mark_eV": -1.8}}, "states_at_the_fermi_level_per_eV_per_atom": 0.091, "mean_states_per_eV_per_atom_in_ranges_from_the_fermi_level": {"−1.5 to 0 eV": 0.23, "−0.3 to 0 eV": 0.11, "0 to 0.3 eV": 0.11, "0 to 1.5 eV": 0.4}, "shares_at_the_fermi_level_percent": {"Os 5d": 51, "Ge 4p": 37, "Ge 4s": 9, "the rest": 4}, "states_at_the_fermi_level_per_eV_per_atom_of_its_element": {"Os 5d": 0.14, "Ge 4s": 0.012, "Ge 4p": 0.05}}, "ground_state": {"method": "r²SCAN", "program": "our DFT code", "energy_above_hull_meV_per_atom": 0, "magnetic_order": "none"}, "notes_on_the_results": {"notes": ["Within 1.5 eV of the Fermi level the density of states, per eV and atom and averaged over about 0.1 eV, is highest (0.62) at +0.75 eV. Within 1.5 eV of the Fermi level it is lowest (0.080) at +0.05 eV.", "The remaining notes are on the crystal's structure and ground state.", "The ground state's bands, in r²SCAN, touch or overlap only slightly, and that functional can close a real gap."]}, "run_times": {"this_property": ["Our DFT code, r²SCAN single point with density of states (6 atoms, 12×12×12 k-mesh, 23×23×23 k-mesh for the density of states): 62 s on 16 vCPUs (AMD EPYC)."]}}